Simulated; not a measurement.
{"formula": "Y3ZrRh4", "space_group": "P4/mmm", "property": "relaxed structure and formation energy", "method": {"name": "r²SCAN", "program": "dft", "known_error": "On alloys and other crystals with few anions or none in our tests, it missed measured formation enthalpies by 0.05 eV per atom and volumes by 1.5% on average. Its competing phases and elements may have used any of our builds. Put on one zero, their energies agreed within 0.13 meV per atom in nine of ten, but about one magnetic run in fifty ended in another state."}, "notes": ["A learned potential took the relaxation's first steps, and DFT finished it. No distortion of lower symmetry was looked for, except any that an order of spins or orbitals brings, so the crystal may be unstable against one.", "The hull is built from a list of measured and predicted phases of these elements, in the same method. Most of those were relaxed by a learned potential and then loosely by DFT, which in a few left the potential's cell as it was.", "In our tests the cohesive energies of 22 transition metals missed by 0.4 eV per atom on average, and a compound carries its elements' errors in proportion.", "The states at the Fermi level are averaged over about 0.1 eV.", "A label such as Y1 counts that element's sites, in the structure's order.", "The formation energy is relative to hcp Y (ferromagnetic in r²SCAN, unlike the real metal; the moments lower that metal by about 40 meV per Y atom), ω-Zr (lower in r²SCAN than its usual form) and fcc Rh.", "Our list of phases has no other structure of this formula, so none was compared."], "values": {"formation_energy_eV_per_atom": -0.866, "energy_above_hull_meV_per_atom": 8, "cohesive_energy_eV_per_atom": 5.84, "band_gap_eV": 0.0, "states_at_fermi_level_per_eV_per_atom": 0.5, "unenhanced_sommerfeld_coefficient_mJ_per_K2_per_mol_of_atoms": 1.18, "density_g_per_cm3": 8.23, "volume_Å3_per_atom": 19.42, "magnetic_order": "none", "dimensions_of_bonding": 3, "is_polar": false, "nearest_neighbours_Å": {"Zr–Rh": 2.81, "Y–Rh": 2.93}, "neighbours": {"Y1": "8 Rh at 2.96 Å and 6 Y (4 at 3.35 and 2 at 3.49 Å)", "Y2": "8 Rh (4 at 2.93 and 4 at 3.04 Å), 5 Y (4 at 3.35 and 1 at 3.49 Å) and 1 Zr at 3.42 Å", "Zr": "8 Rh at 2.81 Å, 4 Zr at 3.35 Å and 2 Y at 3.42 Å", "Rh1": "8 Y (4 at 2.93 and 4 at 2.96 Å) and 4 Rh at 3.35 Å", "Rh2": "4 Zr at 2.81 Å, 5 Rh (1 at 3.03 and 4 at 3.35 Å) and 4 Y at 3.04 Å"}, "lowest_mixture_of_other_formulas": [{"formula": "YRh", "space_group": "Pm-3m", "share_of_atoms": 0.75, "formation_energy_eV_per_atom": -0.874, "structure_is_from": "the Materials Project"}, {"formula": "ZrRh", "space_group": "Pnma", "share_of_atoms": 0.25, "formation_energy_eV_per_atom": -0.871, "structure_is_from": "the Materials Project"}], "energy_above_that_mixture_meV_per_atom": 8}, "structure": {"cell": {"a": 3.353, "c": 13.815}, "sites": [["Y", "1a", 0, 0, 0], ["Y", "2g", 0, 0, 0.2524], ["Zr", "1b", 0, 0, 0.5], ["Rh", "2h", 0.5, 0.5, 0.1281], ["Rh", "2h", 0.5, 0.5, 0.3904]], "relaxed_in": "r²SCAN", "before_relaxation": {"source": "a calculated one from the Alexandria database", "space_group": "P4/mmm", "cell": {"a": 3.36, "c": 14.015}, "sites": [["Y", "1a", 0, 0, 0], ["Y", "2g", 0, 0, 0.2535], ["Zr", "1b", 0, 0, 0.5], ["Rh", "2h", 0.5, 0.5, 0.1282], ["Rh", "2h", 0.5, 0.5, 0.3898]]}}, "notes_on_the_results": {"notes": ["The relaxed crystal is itself among the listed phases, one from Alexandria.", "No lower state came from starting with parallel spins."]}, "run_times": {"relaxation_and_ground_state": ["The learned potential PET-MAD, first guess at the structure, which DFT may not use (8 atoms): 8 s on 4 vCPUs (AMD EPYC).", "r²SCAN single point, 5 runs (8 atoms): from 6 s (64 k-points, spin-polarised) to 16 s (576 k-points) on 4 vCPUs, summing to 54 s.", "r²SCAN relaxation (8 atoms, 256 k-points, 5 steps): 15 s on 4 vCPUs (Intel Xeon 6975P-C).", "r²SCAN single point with band energies (8 atoms, 288 k-points, bands at 162 k-points): 70 s on 4 vCPUs (AMD EPYC 7R43).", "Together these used 9.8 vCPU-minutes."]}}